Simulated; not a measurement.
{"reaction": "ScCl3(CO) → ScCl3 + CO", "what": "Loss of CO from carbonyltrichloroscandium as a neutral molecule, in the gas", "ligands": {"CO": "carbonyl"}, "about": "Each species is calculated as one uncharged molecule in vacuum, in its lowest form found, whatever its form in a real solid, liquid or vapour. Molecules are chosen to fill series, and some have never been made.", "series": ["Loss of CO from MCl3(CO) as a neutral molecule, in the gas", "Loss of L from ScCl3L as a neutral molecule, in the gas"], "method": {"program": "The DFT code, in Gaussian basis sets, with all electrons and scalar relativity (X2C).", "structures": "Shapes, conformers and spins were searched with the learned potential OrbMol-v2. The lowest few of each spin were then relaxed in PBE0-D3(BJ), which also gave the harmonic vibrations. That used x2c-TZVPPall on C and H, and the energies' basis on other atoms.", "energies": "Single points on those structures, each with a search for lower electronic states, in x2c-TZVPPall (quadruple zeta from K on) with added diffuse functions, and with no counterpoise correction. Open shells are unrestricted, and so is a singlet where that lowers it. Each species has the spin that is lowest in ωB97M-V, which is the main method. ωB97M(2) is a double hybrid.", "CCSD(T)": "On restricted Hartree–Fock orbitals, in x2c-TZVPPall, plus MP2's change on going to x2c-QZVPPall with added diffuse functions. Hf to Hg instead have cc-pwCVTZ-PP and cc-pwCVQZ-PP, with core potentials. The valence is correlated, with any shells just under it, and the rest is frozen. It isn't extrapolated to a complete basis.", "thermal_terms": "An ideal gas at 1 bar, of rigid rotors with PBE0-D3(BJ)'s unscaled harmonic vibrations. The entropy of modes under about 100 cm⁻¹ is damped by Grimme's formula. Only one conformer counts, so entropies and free energies of floppy molecules are rough. All the methods share these terms, and the spin–orbit shift.", "charges_and_bond_orders": "Intrinsic charges and spin populations come from the DFT code's own form of intrinsic atomic orbitals, and bond orders are Wiberg–Mayer indices in similar orbitals.", "spin_orbit_coupling": "Only degenerate radicals' first-order lowering is counted, from their PBE0 orbitals, or for a free atom from the DFT code's built-in PBE atom."}, "check_against_measurements": "This reaction counts as unchecked, as the check had too few cases like it. On 25 measured binding enthalpies of neutral ligands (mostly CO on transition metals, and amines and ethers on group 13), ωB97M-V is off by a mean of 13 kJ/mol (12%), and misses the marks that were set beforehand.", "check_of_the_search": "Of 139 random reactions that were searched again, with 2.5 times the effort and other random starts, 0 of 263 species and 2 of 32 saddles came out over 4 kJ/mol lower. The largest fall in a barrier was 41 kJ/mol (13%). The reaction enthalpies moved by a mean of 0.1 kJ/mol (0.04%). That leaves out 1 whose repeat hadn't ended.", "products_less_reactants": {"enthalpy_at_298_K_kJ_per_mol": {"ωB97M-V": 61.4, "PBE0-D3(BJ)": 66.4, "r²SCAN-D4": 68.5, "ωB97M(2)": 67.9, "CCSD(T)": 69.0}, "agreement": "The 5 values agree on its sign. They span 8 kJ/mol, or 12% of ωB97M-V's.", "its_parts_kJ_per_mol": {"ωB97M-V electronic energy": 66.5, "spin–orbit shift": 0.0, "PBE0-D3(BJ) zero-point energy": -5.7, "heating to 298 K": 0.6}, "PBE0-D3(BJ)_entropy_at_298_K_J_per_mol_K": 132, "ωB97M-V_Gibbs_energy_at_1_bar_kJ_per_mol": {"298 K": 22, "500 K": -6, "700 K": -34}, "D3(BJ)_dispersion's_part_of_PBE0's_value_kJ_per_mol": 7.0}, "the_broken_bond_in_PBE0-D3(BJ)": {"ligand": "CO", "distances_Å": {"Sc–C": 2.412}, "bond_order": 0.36, "relaxed_force_constant_N_per_m": 60, "ligand's_intrinsic_charge_e": 0.15, "ligand's_Bader_charge_e": 0.03, "electronic_energy_to_part_the_unrelaxed_fragments_kJ_per_mol": 72, "their_relaxation_afterwards_kJ_per_mol": {"the rest": -1, "the ligand": 0}}, "ceilings_on_the_rate": {"method": "A rough ceiling, as no path was searched: the equilibrium constant, times the rate at which the two products would rejoin if every collision of hard spheres 5 Å across did so, and at most kT/h. A barrier to rejoining, a change of spin or the need to line up makes the real rate lower, perhaps by powers of ten. It's the forward rate alone, in the high-pressure limit, so a small molecule at a reactor's pressure can be far slower, and a surface far faster. The rates aren't checked against measurements, and an error of 10 kJ/mol changes one 8-fold at 300 °C. The methods share their entropies, whose error can be tenfold too, and isn't in the spread.", "200 °C": {"log10_of_the_rate_per_s": {"ωB97M-V": 10.1, "PBE0-D3(BJ)": 9.6, "r²SCAN-D4": 9.4, "ωB97M(2)": 9.4, "CCSD(T)": 9.3}, "spread_across_methods_in_powers_of_ten": 0.8, "in_ωB97M-V": {"set_by": "the products' parting", "ΔH_kJ_per_mol": 60, "log10_of_the_prefactor_of_exp(−ΔH/RT)_per_s": 16.7}}, "300 °C": {"log10_of_the_rate_per_s": {"ωB97M-V": 11.3, "PBE0-D3(BJ)": 10.9, "r²SCAN-D4": 10.7, "ωB97M(2)": 10.7, "CCSD(T)": 10.6}, "spread_across_methods_in_powers_of_ten": 0.7, "in_ωB97M-V": {"set_by": "the products' parting", "ΔH_kJ_per_mol": 58, "log10_of_the_prefactor_of_exp(−ΔH/RT)_per_s": 16.6}}, "400 °C": {"log10_of_the_rate_per_s": {"ωB97M-V": 12.1, "PBE0-D3(BJ)": 11.8, "r²SCAN-D4": 11.6, "ωB97M(2)": 11.6, "CCSD(T)": 11.5}, "spread_across_methods_in_powers_of_ten": 0.6, "in_ωB97M-V": {"set_by": "the products' parting", "ΔH_kJ_per_mol": 57, "log10_of_the_prefactor_of_exp(−ΔH/RT)_per_s": 16.6}}}, "species": [{"species": "ScCl3(CO)", "name": "carbonyltrichloroscandium", "formula": "CCl3OSc", "spin": "singlet", "starts_relaxed": {"by the learned potential": 32, "by DFT, until clearly higher": 4}, "in_PBE0-D3(BJ)": {"bonds_to_the_centre": [{"ligand": "Cl", "count": 3, "distances_Å": {"Sc–Cl": 2.283}, "bond_order": 0.91, "relaxed_force_constant_N_per_m": 206, "ligand's_intrinsic_charge_e": -0.45}, {"ligand": "CO", "count": 1, "distances_Å": {"Sc–C": 2.412}, "bond_order": 0.36, "relaxed_force_constant_N_per_m": 60, "ligand's_intrinsic_charge_e": 0.15}], "angles_degrees": {"C–Sc–Cl": [93], "Cl–Sc–Cl": [120]}, "centre's_charge_e": {"intrinsic": 1.19, "Bader": 1.99}, "dipole_moment_D": 2.13, "highest_filled_level_eV": -9.04, "orbital_gap_eV": 5.91, "zero_point_energy_kJ_per_mol": 28.4, "entropy_at_298_K_J_per_mol_K": 396, "strongest_harmonic_infrared_bands_[cm⁻¹,km/mol]": [[269, 19], [283, 10], [343, 3], [467, 328], [2309, 121]], "atoms_Å": "Sc 0.000 0.000 0.000; Cl 1.199 -1.358 -1.389; Cl 0.207 2.266 -0.179; Cl -1.093 -0.897 1.792; C -1.960 -0.065 -1.404; O -2.867 -0.095 -2.053"}}, {"species": "ScCl3", "name": "scandium trichloride", "formula": "Cl3Sc", "spin": "singlet", "starts_relaxed": {"by the learned potential": 16, "by DFT, until clearly higher": 3}, "in_PBE0-D3(BJ)": {"bonds_to_the_centre": [{"ligand": "Cl", "count": 3, "distances_Å": {"Sc–Cl": 2.269}, "bond_order": 0.94, "relaxed_force_constant_N_per_m": 221, "ligand's_intrinsic_charge_e": -0.44}], "angles_degrees": {"Cl–Sc–Cl": [120]}, "centre's_charge_e": {"intrinsic": 1.32, "Bader": 2.01}, "dipole_moment_D": 0.01, "highest_filled_level_eV": -9.26, "orbital_gap_eV": 6.06, "zero_point_energy_kJ_per_mol": 9.4, "entropy_at_298_K_J_per_mol_K": 330, "strongest_harmonic_infrared_bands_[cm⁻¹,km/mol]": [[481, 384]], "atoms_Å": "Sc 0.000 0.000 0.000; Cl -1.474 -0.930 -1.454; Cl -0.661 0.530 2.105; Cl 2.135 0.407 -0.653"}}, {"species": "CO", "name": "carbon monoxide", "formula": "CO", "smiles": "[C-]#[O+]", "spin": "singlet"}], "run_times": ["search over shapes, conformers and spins, with the learned potential OrbMol-v2, 3 runs (2 to 6 atoms): 11 to 36 s each on 4 vCPUs (AMD EPYC, Intel Xeon).", "PBE0-D3(BJ) relaxations and vibrations, in the DFT code, 3 runs (2 to 6 atoms): 6 to 397 s each on 4 vCPUs (AMD EPYC).", "single points in four functionals, with PBE0's charges and bond orders, in the DFT code, 3 runs (2 to 6 atoms): 9 to 90 s each on 4 vCPUs (AMD EPYC).", "CCSD(T) in a triple-zeta basis, and MP2 in a quadruple-zeta one, in the DFT code, 2 runs (4 to 6 atoms): 23 to 56 s each on 8 vCPUs (AMD EPYC).", "CCSD(T) in a triple-zeta basis, and MP2 in a quadruple-zeta one, in the DFT code (2 atoms): 3 s on 4 vCPUs (AMD EPYC).", "PBE0-D3(BJ) single points of the two unrelaxed fragments, in the DFT code (4 atoms): 9 s on 4 vCPUs (AMD EPYC)."]}